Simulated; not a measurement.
{"formula": "BaRu2P2", "space_group": "I4/mmm", "property": "relaxed structure and formation energy", "method": {"name": "r²SCAN", "program": "dft", "known_error": "On compounds other than oxides and halides in our tests, it missed measured formation enthalpies by 0.06 eV per atom and volumes by 1.6% on average. Its competing phases and elements may have used any of our builds. Put on one zero, their energies agreed within 0.13 meV per atom in nine of ten, but about one magnetic run in fifty ended in another state."}, "notes": ["A learned potential took the relaxation's first steps, and DFT finished it. No distortion of lower symmetry was looked for, except any that an order of spins or orbitals brings, so the crystal may be unstable against one.", "The hull is built from a list of measured and predicted phases of these elements, in the same method. Most of those were relaxed by a learned potential and then loosely by DFT, which in a few left the potential's cell as it was.", "In our tests the cohesive energies of 22 transition metals missed by 0.4 eV per atom on average, and a compound carries its elements' errors in proportion.", "The states at the Fermi level are averaged over about 0.1 eV.", "The formation energy is relative to bcc Ba, hcp Ru and black P (measured enthalpies usually start from red P or else from white P, which lies higher).", "Our list of phases has no other structure of this formula, so none was compared."], "structure": {"cell": {"a": 4.035, "c": 12.237}, "sites": [["Ba", "2a", 0, 0, 0], ["Ru", "4d", 0, 0.5, 0.25], ["P", "4e", 0, 0, 0.3423]], "relaxed_in": "r²SCAN", "before_relaxation": {"source": "a calculated one from the Materials Project", "space_group": "I4/mmm", "cell": {"a": 4.037, "c": 12.309}, "sites": [["Ba", "2a", 0, 0, 0], ["Ru", "4d", 0, 0.5, 0.25], ["P", "4e", 0, 0, 0.3418]]}}, "values": {"formation_energy_eV_per_atom": -1.083, "energy_above_hull_meV_per_atom": 0, "cohesive_energy_eV_per_atom": 5.36, "band_gap_eV": 0.0, "states_at_fermi_level_per_eV_per_atom": 0.32, "unenhanced_sommerfeld_coefficient_mJ_per_K2_per_mol_of_atoms": 0.76, "density_g_per_cm3": 6.69, "volume_Å3_per_atom": 19.93, "magnetic_order": "none", "dimensions_of_bonding": 3, "is_polar": false, "nearest_neighbours_Å": {"Ru–P": 2.31, "Ba–P": 3.44}, "neighbours": {"Ba": "8 P at 3.44 Å [BaP₈ cube]", "Ru": "4 P at 2.31 Å and 4 Ru at 2.85 Å [RuP₄ tetrahedron, angles 104 to 122°]", "P": "4 Ru at 2.31 Å and 4 Ba at 3.44 Å"}, "shortest_distances_of_other_pairs_Å": {"Ba–Ru": 3.66}, "lowest_mixture_of_other_formulas": [{"formula": "BaRuP", "space_group": "P4/nmm", "share_of_atoms": 0.6, "formation_energy_eV_per_atom": -0.985, "structure_is_from": "OQMD"}, {"formula": "RuP", "space_group": "Pnma", "share_of_atoms": 0.4, "formation_energy_eV_per_atom": -0.631, "structure_is_from": "the Materials Project"}], "energy_above_that_mixture_meV_per_atom": -240}, "notes_on_the_results": {"notes": ["Through its 8 P, Ba shares faces with 4 Ba, edges with 4 Ba and 8 Ru, and corners with 16 Ru. Through its 4 P, Ru shares edges with 4 Ba and 4 Ru, and corners with 8 Ba and 4 Ru (Ru–P–Ru 122°).", "The relaxed crystal is itself among the listed phases, one from the Materials Project, and the Materials Project or the COD lists a sample in its space group.", "No lower state came from starting with parallel spins."]}, "run_times": {"relaxation_and_ground_state": ["r²SCAN single point, 5 runs (5 atoms): from 6 s (288 k-points, light settings) to 10 s (864 k-points) on 4 vCPUs (AMD EPYC), summing to 38 s.", "r²SCAN relaxation (5 atoms, 400 k-points, 5 steps): 15 s on 4 vCPUs (AMD EPYC).", "r²SCAN single point with band energies (5 atoms, 512 k-points, bands at 187 k-points): 17 s on 4 vCPUs (AMD EPYC).", "Together these used 4.7 vCPU-minutes."]}}